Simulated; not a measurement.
{"formula": "Mg2Au8In", "space_group": "Immm", "property": "optical response and colour of a metal", "method": {"name": "r²SCAN", "program": "dft", "known_error": "In our tests on 21 metals, its reflectance near 633 nm missed the measured one by 4 percentage points in the median, but by 19 to 28 in copper, TiN and AuAl₂, and in an earlier test by 38 in VN."}, "notes": ["The spectrum is that of independent particles, without local fields or spin–orbit coupling. The free electrons' damping isn't calculated, but taken as 0.1 eV. The transitions between bands are smeared by 0.1 eV, and their lifetimes, which would smooth peaks and dips, are left out.", "A reflectance is a flat surface's at normal incidence, and the colour is that of its mirror reflection in daylight. They and ε are means over polarisations. The film is free-standing and has that mean ε, and the sunlight is AM1.5G. The sphere is far smaller than the wavelength, and a value for a range is a mean over photon energy.", "r²SCAN puts the filled d bands of Au too high, so any transitions from them begin too low, in a true metal by some tenths of an eV.", "The lowest plasmon is taken as the first energy at which ε₁ rises through zero with an ε₂ under 2, or under 5 if that zero is sharp."], "values": {"unscreened_plasma_energy_of_free_electrons_eV": 6.24, "least_unscreened_plasma_energy_over_polarisations_eV": 4.87, "polarisation_of_plasmon_and_onset": "along b", "lowest_plasmon_eV": null, "interband_onset_eV": null, "reflectance_percent": {"450 nm": 68, "550 nm": 75, "633 nm": 78, "650 nm": 78}, "permittivity_at_633_nm": {"ε1": -18, "ε2": 13}, "interband_ε2": {"0.5 eV": 92, "0.75 eV": 101, "1 eV": 52, "1.25 eV": 33, "1.5 eV": 21, "2 eV": 12, "3 eV": 6.0, "5 eV": 4.1}, "plasmonic_quality_−ε1/ε2_at_633_nm": 1.4, "colour_CIELAB": {"L*": 90, "a*": -1, "b*": 6, "C*": 6}, "sunlight_absorbed_by_an_opaque_piece_percent": 22, "daylight_through_a_10_nm_film_percent": 30, "width_of_hyperbolic_range_eV": 0.0, "absorption_of_a_small_sphere_in_water_um2_per_um3": {"400 to 700 nm": 21, "700 to 1350 nm": 2.3}, "mean_interband_ε2_from_800_to_2500_nm": 59}, "structure": {"cell": {"a": 4.508, "b": 6.791, "c": 13.112}, "sites": [["Mg", "4i", 0, 0, 0.1958], ["Au", "4g", 0, 0.209, 0], ["Au", "4j", 0.5, 0, 0.3311], ["Au", "8l", 0, 0.29, 0.3567], ["In", "2c", 0.5, 0.5, 0]], "relaxed_in": "r²SCAN", "starting_structure": "a calculated one from the Alexandria database"}, "ground_state": {"method": "r²SCAN", "program": "dft", "energy_above_hull_meV_per_atom": 51, "magnetic_order": "none"}, "notes_on_the_results": {"notes": ["The free electrons' plasma energy is 6.24 eV (6.6 along a, 7.0 along b and 4.9 along c). The plasmon is given for light polarised along b, where the crystal conducts best. That polarisation's ε₁ first rises through zero at 7.09 eV, but with an ε₂ of 3.4 that is too damped to count as a plasmon. With such a loss a zero counts only if its width is under a fifth of its energy, and this one's width is more than that energy. That polarisation has no plasmon up to 22 eV.", "For light polarised along b, the ε₂ of the transitions between bands is already over 1 at 0.3 eV, the lowest energy that is looked at, so no onset is given.", "At 633 nm, depending on the polarisation, it reflects 76% along a, 80% along b and 78% along c, a contrast of 4 points.", "The absorption of a small sphere of it in water has no strong, clear peak between 0.5 and 5 eV, but rises to 99 μm² per μm³ by 5 eV. The sphere's plasmon needs ε₁ near −3.5 and a small ε₂.", "From 6.06 eV to 7.08 eV, ε₁ is negative for one polarisation and positive for another, and that is the widest of several such stretches. But to count as hyperbolic it has to be larger in size than ε₂ in both, and no such range is 0.05 eV wide. Within that stretch it comes nearest at 6.52 eV, where ε is 0.22 + 3.4i along a, −0.22 + 3.7i along b and 0.08 + 3.4i along c."]}, "run_times": {"this_property": ["r²SCAN single point with independent-particle optics (11 atoms, 320 k-points, 160-point k-mesh for the optics, 154 bands, k·p interpolation between the k-points): 1.8 min on 4 vCPUs (AMD EPYC)."]}}